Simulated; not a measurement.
{"formula": "CaLaAgTe3", "space_group": "P2_1/m", "property": "point defect", "of": {"defect": "V on Ca's site"}, "method": {"name": "r²SCAN+rVV10 supercell at one k-point, searched from several starting structures in PBEsol, corrected for its size, and set against HSE06's band edges", "program": "VASP 6.6.1, with our DFT code for the band edges and the permittivity, and pydefect 0.10.1 for the correction", "known_error": "Twenty-nine levels of Ti to Cu, nearly all in tetrahedral semiconductors, were 0.2 eV from measured ones on average, but both in gaps of over 3.5 eV were 0.8 too high; formation energies were 0.5 eV off for Schottky and Frenkel pairs, nearly all in halides, and a like calculation of neutral oxygen vacancies was 0.8 eV off."}, "notes": ["Charges from +3 to −1 were calculated, in a supercell of 48 atoms whose images lie 11.7 Å apart. There, at one mean-value k-point, away from Γ, VASP relaxed 28 defect structures with PBEsol, and then, with r²SCAN+rVV10, the best at each charge that the defect held. A relaxation stops, often at its first step in the second functional, once it is predicted to gain under 4 meV more in the first or 8 meV in the second, and that gain is counted. One that runs out of steps may have up to 50 meV left. The size correction (after Kumagai and Oba) uses a static permittivity of 12.6 to 17.5 by axis.", "The remaining notes are on the crystal's structure and ground state.", "r²SCAN+rVV10 puts Cu's and Ag's filled d levels too high, so such a compound's gap is typically 0.6 to 1.1 eV too narrow, and can close.", "With spin–orbit coupling a gap in r²SCAN+rVV10 is usually too narrow, so it needn't be nearer the real one than the gap without."], "caution": "Some of these results are doubtful; see the notes after them.", "values": {"host_band_gap_eV": 1.25, "stable_charges": [1, 0], "further_charges_may_be_stable": true, "transition_levels": [{"charges": "+1/0", "above_valence_band_eV": 0.17, "below_conduction_band_eV": 1.08}], "formation_energy_with_fermi_level_at_valence_band_top_eV": {"+2": 0.77, "+1": 0.35, "0": 0.52}, "formation_energy_with_fermi_level_in_mid_gap_eV": 0.52, "growth_for_these_energies": {"favours_the_defect": "most", "chemical_potentials_from_elements_at_0_K_eV": {"V": -0.93, "Ca": -3.5}, "in_equilibrium_with": ["the phases into which the crystal would decompose, in its place", "solid CaTe from the Materials Project", "solid LaTe₂ from the Materials Project", "solid La₆Te₁₁ from our own calculations", "solid VTe₂ (structure by analogy)"]}, "unpaired_electrons": {"+1": 2, "0": 3}, "capture_of_a_carrier": {"charge_before": 1, "captures": "electron", "zero_phonon_line_eV": 1.08, "relaxation_energy_eV": 0.18, "mean_phonon_energy_meV": 15, "huang_rhys_factor": 12.6, "classical_barrier_to_nonradiative_capture_eV": 1.08, "emission_peak_if_radiative_eV": 0.89, "emission_width_at_300_K_eV": 0.23}}, "structure": {"cell": {"a": 8.944, "b": 4.37, "c": 9.805, "beta": 102.97}, "sites": [["Ag", "2e", 0.0803, 0.25, 0.0794], ["Ca", "2e", 0.6685, 0.25, 0.6651], ["La", "2e", 0.1865, 0.25, 0.7419], ["Te", "2e", 0.0867, 0.25, 0.3697], ["Te", "2e", 0.5815, 0.25, 0.3374], ["Te", "2e", 0.7459, 0.25, 0.9963]], "relaxed_in": "r²SCAN+rVV10", "starting_structure": "a calculated one from the Alexandria database"}, "ground_state": {"method": "r²SCAN+rVV10", "program": "our DFT code", "energy_above_hull_meV_per_atom": 21, "magnetic_order": "none"}, "notes_on_the_results": {"notes": ["Aligned by the mean electrostatic potential, HSE06's valence-band top lies 0.23 eV below r²SCAN+rVV10's, and its conduction-band bottom 0.07 eV above r²SCAN+rVV10's, whose gap is 0.95 eV with the supercell's settings. These values leave out spin–orbit coupling, which narrows the ground state's gap by 0.20 eV. Unless it is said below, a deep level stays put while those edges move, so its depth changes by that edge's shift.", "At a charge of +1, with two unpaired electrons and 87% of the atoms' spin on one V, it has 6 Te at 2.89 to 3.07 Å and 2 Ag at 3.61 to 3.74 Å, where Ca had 6 Te at 3.12 to 3.17 Å and 2 Ag at 3.68 Å. At a charge of 0, with three unpaired electrons and 95% of the atoms' spin on one V, it has 6 Te at 2.90 to 3.06 Å and 2 Ag at 3.71 Å, where Ca had 6 Te at 3.12 to 3.17 Å and 2 Ag at 3.68 Å.", "These energies put the crystal 21 meV per atom above its competing phases of other formulas, which is within the functional's error, so it is taken as level with them, which narrows the chemical potentials' range or fixes them.", "At a charge of +1 the defect can capture an electron from the conduction-band bottom, which frees 1.08 eV. The atoms then move, by 2.5 amu^½ Å in mass-weighted distance, and give 0.18 eV to phonons, so the emission peaks at 0.89 eV. Of that relaxation, 0.09 eV is the correction for the cell's size, mostly for the ions' polarisation beyond it. The motion and its forces are only those within the cell. By the forces that set off that motion, the phonons' mean energy is 15 meV, and so the Huang–Rhys factor is 13. That makes the band 0.12 eV wide at half its height in the cold, and 0.23 eV at 300 K. The two states' parabolas cross 1.1 eV up, which is the classical barrier to capture without light. Any error in HSE06's gap passes into these energies. Stiff modes rule the phonons' mean energy, so the Huang–Rhys factor is a lower bound. This isn't the light of a transition within V's own d or f shells, which wasn't calculated. In our tests in GaN, this method's emission peaks were 0.15 to 0.9 eV too low.", "Where V has a partly filled d or f shell, its levels are less sure, since r²SCAN misplaces such a shell. At a charge of +3 a state with two unpaired electrons lay lowest in PBEsol, but had some of its charge in a band. So the one that was kept, with no unpaired electrons, may be an excited state, and that charge more stable than it seems. Much of the conduction-band bottom lies on La, whose 4f levels r²SCAN+rVV10 misplaces, so the defect's levels are less sure than usual.", "With the Fermi level at the valence-band top, the formation energy is 1.67 eV at a charge of +3 and 4.26 eV at −1. By these runs those charges are never stable, and in a larger cell the defect may not keep them.", "At a charge of +2, where it isn't stable, the last carriers may be the band's own, which only so small a cell holds near the defect. The level (+1/0) lies inside r²SCAN's own valence band, and would leave the gap if it moved with that edge to HSE06's. Only the nearest neighbours are listed, so longer bonds may be left out."]}, "run_times": {"this_property": ["Our DFT code, r²SCAN single point, 2 runs (12 atoms): 14 s (24 k-points) and 23 s (100 k-points) on 4 vCPUs (AMD EPYC).", "Our DFT code, r²SCAN single point with band energies, 2 runs (12 atoms, 72 k-points): 11 s (bands at 33 k-points) and 19 s (bands at 124 k-points) on 16 vCPUs (AMD EPYC).", "Our DFT code, r²SCAN single point with band energies, 2 runs (12 atoms): 15 s (48 k-points, bands at 4 k-points) and 20 s (72 k-points, bands at 22 k-points) on 4 vCPUs.", "Our DFT code, HSE06 single point with band energies (12 atoms, 48 k-points, bands at 3 k-points): 2.3 min on 32 vCPUs (Intel Xeon).", "Our DFT code, HSE06 single point (12 atoms, 48 k-points): 97 s on 32 vCPUs (Intel Xeon).", "Our DFT code, r²SCAN DFPT Γ-point phonons, permittivity and Born charges with their ground state (12 atoms, 72 k-points, further k-points of its own for the field's response): 1.9 min on 16 vCPUs (AMD EPYC).", "pydefect, finite-size charge corrections, 31 runs: 2 to 3 s each on 4 vCPUs, summing to 69 s.", "Its runs, timed or not, include those on the perfect crystal, and any on an element, but not those behind its hull of competing phases."]}}